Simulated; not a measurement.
{"property": "how strain changes a hop's barrier", "host": "diamond", "formula": "C", "defect": "an interstitial Na", "symbol": "Na_i", "method": "Plane-wave PAW DFT, in a supercell of 256 sites with one k-point away from Γ, Gaussian smearing of 0.01 eV and no symmetry, at 0 K and without vibrations, dispersion or spin–orbit coupling. The starts are the lowest form and the highest saddle of the lowest path for long-range travel that a search with elastic bands had found in r²SCAN, without strain and with an older build. r²SCAN relaxed the atoms to 0.005 eV/Å without strain, and to 0.01 at each strain of the series. The saddle, to twice those forces, came from a minimum-mode search that tested its curvature and order once but not its ends, and was mostly followed by relaxations across that mode and our own Newton steps along it. HSE06 and PBEsol each moved the atoms again, without strain. Each method has its own lattice and elastic constants, and its cutoff's middle is 450 eV in r²SCAN, 390 eV in HSE06 and 390 eV in PBEsol. Each relaxed cell was searched for lower electronic states. A strained one starts from the unstrained structure and magnetic order, so another form may come lower under strain. Dipoles come from the stress less the perfect supercell's, averaged over the defect's own symmetry. Charged formation energies have Kumagai and Oba's correction, with r²SCAN's static permittivity and its slope in the strain. Their dipoles take the band edge's own slope, in place of the program's estimated offset. A barrier is a plain difference of energies.", "known_error": "This kind missed its check against measurements. The main methods missed five measured migration volumes, all small, by 93% of their mean size on average. Only one was in a host with a gap, germanium, where r²SCAN has the right sign but over twice the size. No saddle's anisotropy was checked. A migration volume can depend on the supercell's size, mostly in oxides and Ge. In r²SCAN a larger supercell changed 13 of 77 migration volumes by over 10% and 0.5 Å³, with a median of 19% among those. Ten of them were among the 32 in oxides, and two among the five in Ge.", "definitions": "Strain and stress are positive in tension. The conventional cell's a lies along x and its b in the plane of x and y, and tensors are listed as xx, yy, zz, yz, xz and xy. The elastic dipole is minus the formation energy's slope in the strain, with the atoms' chemical potentials fixed. The relaxation volume is that energy's slope in the pressure, where 1 Å³ is 6.24 meV/GPa. It's the crystal's change of volume at a fixed number of sites. An atom's listed neighbours are only its nearest, and may leave out bonds that are over about a tenth longer. A charged defect's values depend on where its electrons go, and have the Fermi level tied to the valence band's top unless they name the conduction band. Where a strain splits either edge, dipoles and slopes take its mean. The barrier is the saddle's energy over the lowest form's, which needn't lie beside it, and leaves out the defect's formation. The migration dipole is the saddle's less the mean over the lowest form's orientations, and a positive migration volume means that pressure raises the barrier. Under biaxial strain the crystal is a film on the named plane with a free face, and under uniaxial stress a bar along the named direction with free sides, both by linear elasticity. Slopes are for the printed orientation under each equivalent plane or direction. The series takes at each sign the one that lowers the energy most, as if the defect could turn, and does so for the form and the saddle separately, so it gives the easiest copy of this hop, which needn't be enough for long-range travel. The barrier's slopes hold only while a strain splits the lowest form's orientations by less than kT.", "notes": ["This charge needn't be the stable one at a given Fermi level."], "host_crystal": {"space_group": "Fd-3m", "a_b_c_Å": {"r²SCAN": [3.56, 3.56, 3.56], "HSE06": [3.545, 3.545, 3.545], "PBEsol": [3.554, 3.554, 3.554]}, "volume_per_atom_Å3": {"r²SCAN": 5.64, "HSE06": 5.57, "PBEsol": 5.61}, "bulk_modulus_GPa": {"r²SCAN": 451, "HSE06": 471, "PBEsol": 451}, "elastic_constants_in_r²SCAN_GPa": {"C11": 1113, "C12": 120, "C44": 588}, "band_gap_eV": {"r²SCAN": 4.36, "HSE06": 5.33, "PBEsol": 4.03}, "gap_under_pressure_meV_per_GPa": {"r²SCAN": 5.1, "HSE06": 5.3, "PBEsol": 5.0}}, "lowest_form": {"charge": 1, "net_spin_μB": 0, "structure_in_r²SCAN": {"point_group_within_0.04_Å": "-43m", "in_words": "One Na lies between the sites, with 4 C at 1.73 Å and 6 C at 1.91 Å.", "nearest_atoms_Å": ["Na 0.00 0.00 0.00", "C -1.00 -1.00 1.00", "C 1.00 1.00 1.00", "C 1.00 -1.00 -1.00", "C -1.00 1.00 -1.00", "C 0.00 0.00 1.91", "C 0.00 0.00 -1.91", "C 0.00 -1.91 0.00", "C 1.91 0.00 0.00", "C -1.91 0.00 0.00", "C 0.00 1.91 0.00"]}, "Bader_charges_and_volumes_in_r²SCAN": "Na +0.74 e and 3.6 Å³", "elastic_dipole_eV": {"r²SCAN": [39.7, 39.7, 39.7, 0.0, 0.0, 0.0], "HSE06": [39.7, 39.7, 39.7, 0.0, 0.0, 0.0], "PBEsol": [38.8, 38.8, 38.8, 0.0, 0.0, 0.0]}, "relaxation_volume_Å3": {"r²SCAN": 14.1, "HSE06": 13.5, "PBEsol": 13.8}, "relaxation_volume_with_the_Fermi_level_at_the_conduction_band_Å3": {"r²SCAN": 14.9, "HSE06": 14.4, "PBEsol": 14.6}}, "saddle": {"charge": 1, "net_spin_μB": 0, "structure_in_r²SCAN": {"point_group_within_0.04_Å": "-3m", "in_words": "One Na lies between the sites, with 6 C at 1.74 Å and 8 C at 2.27 to 2.35 Å.", "nearest_atoms_Å": ["Na 0.00 0.00 0.00", "C -1.57 0.53 0.53", "C -0.53 1.57 -0.53", "C 1.57 -0.53 -0.53", "C 0.53 0.53 -1.57", "C -0.53 -0.53 1.57", "C 0.53 -1.57 0.53", "C 1.31 1.31 1.31", "C -1.31 -1.31 -1.31", "C -0.42 -2.27 -0.42", "C -2.27 -0.42 -0.42", "C 0.42 2.27 0.42", "C 2.27 0.42 0.42", "C -0.42 -0.42 -2.27", "C 0.42 0.42 2.27"]}, "Bader_charges_and_volumes_in_r²SCAN": "Na +0.75 e and 3.7 Å³", "elastic_dipole_eV": {"r²SCAN": [42.6, 42.6, 42.6, -15.6, -15.6, -15.6], "HSE06": [42.5, 42.5, 42.5, -15.5, -15.5, -15.5], "PBEsol": [41.6, 41.6, 41.6, -15.0, -15.0, -15.0]}, "relaxation_volume_Å3": {"r²SCAN": 15.1, "HSE06": 14.5, "PBEsol": 14.8}, "relaxation_volume_with_the_Fermi_level_at_the_conduction_band_Å3": {"r²SCAN": 15.9, "HSE06": 15.3, "PBEsol": 15.6}}, "hop": {"largest_moves_between_its_ends": "Na by (-0.9, -0.9, -0.9) Å", "barrier_eV": {"r²SCAN": 2.03, "HSE06": 2.16, "PBEsol": 1.94}, "migration_dipole_eV": {"r²SCAN": [2.9, 2.9, 2.9, -15.6, -15.6, -15.6], "HSE06": [2.8, 2.8, 2.8, -15.5, -15.5, -15.5], "PBEsol": [2.7, 2.7, 2.7, -15.0, -15.0, -15.0]}, "migration_volume_Å3": {"r²SCAN": 1.0, "HSE06": 0.9, "PBEsol": 1.0}, "slopes_of_the_barrier": {"meV_per_%_of_biaxial_strain": {"(0 0 1), (0 1 0), (1 0 0)": {"r²SCAN": -51, "HSE06": -49, "PBEsol": -48}}, "meV_per_%_of_strain_under_uniaxial_stress": {"[1 1 0], [0 1 1], [1 0 1]": {"r²SCAN": 133, "HSE06": 132, "PBEsol": 128}, "[1 -1 0], [1 0 -1], [0 1 -1]": {"r²SCAN": -184, "HSE06": -181, "PBEsol": -175}}}, "classical_rates_with_an_assumed_prefactor_of_1e13_per_s": {"at_400_°C": {"log10_of_hops_per_s": {"r²SCAN": -2.2, "HSE06": -3.2, "PBEsol": -1.6}, "factor_at_1_GPa_of_pressure": {"r²SCAN": 0.9, "HSE06": 0.9, "PBEsol": 0.9}, "range_of_the_methods_in_decades": 1.6}, "at_1000_°C": {"log10_of_hops_per_s": {"r²SCAN": 5.0, "HSE06": 4.4, "PBEsol": 5.3}, "factor_at_1_GPa_of_pressure": {"r²SCAN": 0.94, "HSE06": 0.95, "PBEsol": 0.95}, "range_of_the_methods_in_decades": 0.9}}}, "agreement_of_the_methods": "Each of the defect's volumes and slopes has 3 methods. Of the 8 that aren't close to zero, they agree on every sign, and their range is a median 4% of the largest size.", "series_in_r²SCAN": {"hydrostatic_pressure": {"volume_change_%": [-1.5, 0.0, 1.5], "pressure_GPa": [6.97, 0.0, -6.56], "lowest_form": {"mean_distance_from_Na_to_its_10_nearest_C_Å": [1.829, 1.839, 1.848]}, "saddle": {"mean_distance_from_Na_to_its_6_nearest_C_Å": [1.731, 1.74, 1.75]}, "barrier_eV": [2.073, 2.03, 1.986]}, "biaxial_strain_on_(0 0 1)_unless_another_is_named": {"strain_%": [-2.0, -1.0, 0.0, 1.0, 2.0], "stress_GPa": [-26.07, -12.54, 0.0, 11.62, 22.38], "volume_change_per_unit_strain": 1.78, "lowest_form": {"mean_distance_from_Na_to_its_10_nearest_C_Å": [1.815, 1.827, 1.839, 1.85, 1.862]}, "saddle": {"mean_distance_from_Na_to_its_6_nearest_C_Å": [1.718, 1.729, 1.74, 1.751, 1.763]}, "barrier_eV": [2.125, 2.079, 2.03, 1.977, 1.921]}, "uniaxial_stress_along_[1 1 0]_unless_another_is_named": {"strain_%": [-1.0, 0.0, 1.0], "stress_GPa": [-12.3, 0.0, 11.54], "volume_change_per_unit_strain": 0.88, "lowest_form": {"mean_distance_from_Na_to_its_10_nearest_C_Å": [1.833, 1.839, 1.845]}, "saddle": {"direction": ["[1 1 0]", null, "[1 -1 0]"], "mean_distance_from_Na_to_its_6_nearest_C_Å": [1.737, 1.74, 1.748]}, "barrier_eV": [1.894, 2.03, 1.848]}}, "run_times": ["r²SCAN relaxation and search for lower states of the perfect supercell, in the DFT code (256 atoms): 114 s on 8 vCPUs (AMD EPYC).", "r²SCAN relaxation and search for lower states, in the DFT code (257 atoms): 85 s on 8 vCPUs (AMD EPYC).", "r²SCAN relaxations and searches for lower states under strain of the perfect supercell, in the DFT code, 4 runs (256 atoms): 117 to 201 s each on 8 vCPUs (AMD EPYC).", "r²SCAN relaxations and searches for lower states under strain, in the DFT code (257 atoms): 749 s on 8 vCPUs (AMD EPYC).", "r²SCAN saddle search and search for lower states, in the DFT code (257 atoms): 384 s on 8 vCPUs (AMD EPYC).", "r²SCAN saddle searches and searches for lower states under strain, in the DFT code (257 atoms): 868 s on 8 vCPUs (Intel Xeon).", "HSE06 relaxation and search for lower states of the perfect supercell, in the DFT code (256 atoms): 571 s on 8 vCPUs (AMD EPYC).", "HSE06 relaxation and search for lower states, in the DFT code (257 atoms): 21 s on one H200.", "HSE06 saddle search and search for lower states, in the DFT code (257 atoms): 41 s on one H200.", "PBEsol relaxation and search for lower states of the perfect supercell, in the DFT code (256 atoms): 39 s on 8 vCPUs (AMD EPYC).", "PBEsol relaxation and search for lower states, in the DFT code (257 atoms): 73 s on 8 vCPUs (AMD EPYC).", "PBEsol saddle search and search for lower states, in the DFT code (257 atoms): 50 s on 8 vCPUs (AMD EPYC)."]}